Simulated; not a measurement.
{"formula": "ZnGa2SiAs4", "space_group": "I-42m", "property": "Pockels effect", "method": {"name": "r²SCAN perturbation theory for χ⁽²⁾, the Raman tensors, the Born charges and the vibrations at Γ, in a clamped cell at 0 K and at low optical frequency", "program": "The DFT code, with our own scripts for combining those by Veithen, Gonze and Ghosez's formula", "known_error": "In our tests on three crystals whose gaps in r²SCAN are under 1.5 eV, CdSe's r was 0.9 times the measured one, GaAs's 1.4 times, and CuCl's had the wrong sign."}, "notes": ["r is in Voigt's notation, with x, y and z along a, b and c. Symmetry gives the entries that aren't listed, and all change sign in the inverted crystal.", "Each largest value is over all polarisations of the light and directions of the field. The field's sense, which isn't given, is the one that makes r positive, and its parts' signs follow that.", "A field E changes the refractive index n by −n³rE/2.", "The remaining notes are on the crystal's structure and ground state.", "The gap in r²SCAN is typically 20 to 30% too narrow, by our tests."], "caution": "Some of these results are doubtful; see the notes after them.", "structure": {"cell": {"a": 5.638, "c": 11.122}, "sites": [["Zn", "2a", 0, 0, 0], ["Ga", "4d", 0, 0.5, 0.25], ["Si", "2b", 0, 0, 0.5], ["As", "8i", 0.2435, 0.2435, 0.3781]], "relaxed_in": "r²SCAN", "starting_structure": "a calculated one from the Alexandria database"}, "values": {"largest_r_pm_per_V": 2.83, "largest_n3r_pm_per_V": 108, "largest_n3r_over_the_permittivity_along_the_field_pm_per_V": 8.17, "of_the_largest_r": {"light_polarised": "at θ = 55° from z and φ = 45° from x", "field": "at θ = 54° from z and φ = 45° from x", "electrons_part_pm_per_V": 3.57, "ions_part_pm_per_V": -0.74, "clamped_permittivity_along_the_field": 13.2, "vibrations_that_give_most": [{"frequency_cm-1": 258, "part_pm_per_V": -0.29, "kinetic_energy": "54% on As and 45% on Ga"}, {"frequency_cm-1": 254, "part_pm_per_V": -0.19, "kinetic_energy": "61% on Ga and 36% on As"}, {"frequency_cm-1": 203, "part_pm_per_V": -0.09, "kinetic_energy": "45% on Zn, 30% on Ga and 22% on As"}]}, "r_pm_per_V": {"r63": 2.47, "r41": 2.44}, "electrons_parts_pm_per_V": {"r63": 3.12, "r41": 3.08}, "ions_parts_pm_per_V": {"r63": -0.64, "r41": -0.64}, "refractive_indices_for_light_polarised": {"across c": 3.357, "along c": 3.375}}, "ground_state": {"method": "r²SCAN", "program": "dft", "energy_above_hull_meV_per_atom": 1, "magnetic_order": "none"}, "notes_on_the_results": {"notes": ["The electrons' response keeps r²SCAN's own gap, which is about 1.3 eV on its k-mesh, though a mesh can miss the band edges. The cell is clamped, as above its acoustic resonances, so the part that a piezoelectric strain adds is left out.", "The product n³r is largest for about the same light and field as r.", "The ratio of n³r to the clamped permittivity along the field is largest for about the same light and field as r.", "The k-points, the basis and the real-space grids leave an error of up to about 18% of the largest entry of χ⁽²⁾ or of the Raman tensors. That is the program's own bound, whose part from the k-points was 2 to 25 times the true error in our tests."]}, "run_times": {"this_property": ["r²SCAN DFPT Raman tensors and χ⁽²⁾ with their ground state, 2 runs (8 atoms, 1,200-point k-mesh for the field's response in a reduced basis): 48 min (4×4×4 k-mesh) and 67 min (6×6×6 k-mesh) on 16 vCPUs.", "r²SCAN DFPT Γ-point phonons, permittivity and Born charges with their ground state (8 atoms, 147 k-points, 256-point k-mesh for the field's response in a reduced basis): 11 min on 16 vCPUs (AMD EPYC).", "r²SCAN DFPT permittivity and Born charges with their ground state (8 atoms, 600 k-points, 1,920-point k-mesh for the field's response in a reduced basis): 16 min on 16 vCPUs (Intel Xeon).", "Together these used 38 vCPU-hours."]}}